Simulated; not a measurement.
{"material": "amorphous Hf₆₈Si₂₁La₁₁ oxide", "nominal_atomic_percent": {"Hf": 23.09, "La": 3.74, "O": 66.04, "Si": 7.13}, "how_its_cells_were_made": "The learned potential PET-MAD-S 1.6 cooled 6 melts of about 100 atoms (starting temperature 4200 to 4500 K) at 93 to 99 K/ps, with its pressure corrected to DFT's, to 45% of their starting temperature, and then to 300 K in a few ps. VASP, in r²SCAN+rVV10 without spin, then relaxed each glass's atoms and volume at 0 K. Springs kept the hot anions from pairing. So fast a quench leaves more disorder than a real glass has, and the composition may really crystallise or unmix.", "cell": "Number 3 of 6. One cell's values scatter about the glass's.", "atoms_in_the_cell": {"Hf": 23, "La": 4, "O": 66, "Si": 7}, "structure": {"method": "A learned potential's quench, last relaxed in r²SCAN+rVV10 by our DFT code.", "cubic_cell_side_angstrom": 10.975, "positions_angstrom": {"Hf": [[10.6, 7.21, 7.51], [10.02, 2.84, 1.51], [2.79, 3.23, 7.17], [4.35, 3.28, 10.54], [4.67, 9.33, 6.8], [9.74, 10.31, 1.94], [6.45, 3.94, 5.14], [1.79, 8.33, 1.4], [1.32, 5.09, 10.15], [10.42, 3.86, 7.79], [9.14, 5.49, 4.62], [9.34, 6.66, 1.35], [4.62, 9.79, 3.19], [5.8, 1.94, 7.43], [0.69, 7.79, 4.46], [0.76, 2.23, 4.85], [8.31, 1.43, 4.43], [4.05, 10.62, 9.74], [4.0, 7.33, 10.09], [4.12, 2.79, 3.6], [7.09, 9.48, 0.33], [4.18, 6.08, 2.74], [1.01, 5.06, 2.5]], "La": [[2.33, 0.93, 1.56], [6.49, 1.55, 1.51], [7.21, 5.92, 7.82], [7.34, 8.48, 4.36]], "O": [[2.12, 6.99, 3.15], [0.1, 5.94, 4.1], [6.2, 2.5, 3.66], [4.55, 8.79, 8.82], [6.37, 9.71, 2.31], [2.68, 9.69, 2.56], [3.19, 6.89, 0.95], [2.8, 4.42, 2.98], [4.77, 0.19, 7.85], [5.56, 10.82, 10.95], [2.59, 6.7, 8.73], [3.1, 9.14, 10.86], [0.77, 3.66, 6.21], [10.93, 0.99, 1.78], [3.35, 1.43, 10.46], [5.56, 5.44, 1.38], [8.28, 0.06, 0.8], [4.23, 2.89, 8.5], [0.82, 3.86, 0.69], [6.26, 3.99, 7.12], [6.99, 1.69, 5.91], [1.44, 7.22, 6.39], [8.49, 4.1, 8.77], [10.14, 1.2, 5.0], [1.29, 3.6, 8.77], [3.02, 5.1, 6.69], [4.24, 2.85, 1.5], [8.61, 10.48, 7.23], [5.61, 5.96, 9.69], [2.38, 1.75, 3.81], [8.47, 3.63, 4.73], [0.62, 9.76, 0.29], [8.91, 2.65, 10.85], [5.34, 9.95, 5.01], [8.6, 10.48, 3.62], [4.3, 2.71, 5.77], [0.16, 10.51, 6.89], [5.85, 7.78, 0.31], [4.12, 7.42, 6.57], [0.46, 6.55, 0.87], [0.38, 8.42, 8.93], [4.99, 7.71, 3.45], [8.88, 8.6, 1.03], [6.4, 3.34, 10.58], [10.82, 5.69, 8.87], [8.79, 7.84, 8.03], [9.7, 4.81, 2.09], [1.95, 1.38, 6.68], [0.09, 8.78, 2.79], [9.96, 7.8, 5.52], [7.32, 9.46, 9.35], [3.25, 4.87, 10.41], [10.27, 10.84, 9.29], [5.0, 4.76, 4.05], [7.92, 6.07, 0.09], [2.7, 9.8, 6.38], [8.54, 6.86, 3.16], [6.72, 8.68, 6.85], [7.2, 1.75, 8.81], [7.28, 5.92, 5.37], [1.88, 10.59, 8.84], [0.26, 3.33, 3.3], [8.54, 2.1, 2.58], [4.49, 0.76, 2.78], [9.66, 5.42, 6.65], [9.94, 1.9, 7.67]], "Si": [[7.79, 2.96, 9.72], [7.86, 9.19, 7.9], [2.83, 6.62, 7.09], [9.94, 0.31, 7.75], [1.74, 10.82, 7.16], [0.54, 9.84, 9.63], [6.32, 6.21, 0.19]]}}, "density": {"method": "The volume that VASP's r²SCAN+rVV10 gave after the learned potential's quench.", "known_error": "It was 4% from the measured density (root mean square) in 45 oxide glasses and dense films.", "g_per_cm3": 7.43}, "thermal_conductivity": {"method": "Calculated by the harmonic theory of Allen and Feldman, in r²SCAN+rVV10 without spin, by our plane-wave PAW DFT code. That relaxed the cell's atoms again at its volume, to 0.003 eV/Å, and found its force constants by perturbation theory, at 500 eV and Γ. They were interpolated to 4×4×4 wavevectors, with the long-ranged forces of the Born charges. A mode's diffusivity sums its couplings to the others by the heat flux, and we gave that sum's delta function a Gaussian's standard deviation of 1.1 meV, which is four spacings of the lower half of the modes. The modes have Bose–Einstein statistics, and the structure is frozen at every temperature. Anharmonicity, the long free paths of sound waves, any electrons' heat and a film's interfaces are left out.", "known_error": "It usually reads low, and it failed its check on films. For about 55 bulk oxide glasses at room temperature, it gave a median 0.8 of the measured value, and 0.65 to 1.1 for eight in ten. About a quarter of those were measured as diffusivities, which we multiplied by our own heat capacities. For 19 oxide and nitride films the median was 0.8 too, but that range was 0.5 to 1.6, and it predicted the changes between one laboratory's films no better than assuming none. In–Zn and In–Ga–Zn oxides read 0.45 to 0.75, and no oxide of Hf or Zr could be checked. Other temperatures are nearly unchecked, and the cold values can be much lower still, as Si₃N₄'s was at 100 K.", "cautions": ["Some of these results are doubtful; see the notes after them."], "at_300_k_w_per_m_k": 0.725, "along_x_y_and_z_at_300_k_w_per_m_k": [0.77, 0.7, 0.705], "by_temperature_w_per_m_k": {"100 K": 0.372, "150 K": 0.505, "200 K": 0.603, "250 K": 0.674, "300 K": 0.725, "400 K": 0.791, "500 K": 0.828, "600 K": 0.851}, "notes_on_the_results": {"cautions": ["In this cell, some interpolated modes away from Γ are imaginary, and are left out."]}}, "dielectric_response": {"method": "Perturbation theory in r²SCAN+rVV10 by our DFT code, on a shifted 2×2×2 mesh, with the ions' part from the harmonic modes at Γ. One soft mode can dominate that part in a cell.", "known_error": "These weren't themselves checked against measurements. In 356 oxide cells both constants were a median 2% above those of a method in VASP, whose static constant erred by about 25% against measured oxides. That one was 1.6 to 1.8 times too high for five of nine films with much La or Zr, and only 0.4 to 0.6 of the four highest measured constants, those of Nb₂O₅, SrTa₂O₆, LaLuO₃ and a bismuth borate.", "electronic_dielectric_constant": 3.83, "static_dielectric_constant": 17.8, "mean_born_charges_e": {"Hf": 4.87, "La": 4.19, "O": -2.33, "Si": 3.58}}, "run_times": ["r²SCAN+rVV10 relaxation, perturbation theory with a field and Allen–Feldman sums in our DFT code (100 atoms): 678 s on 16 vCPUs (AMD EPYC)."]}